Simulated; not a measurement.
{"property": "capture of carriers at a defect's level", "host": "wurtzite AlN", "formula": "AlN", "space_group": "P6_3mc", "defect": "B on a site of Al next to a vacancy of Al", "symbol": "B_Al–v_Al", "level": "(+3/+2)", "series": ["Capture at the levels of B_Al–v_Al in wurtzite AlN", "Capture at the (+3/+2) level of B_Al in wurtzite AlN, alone and with a neighbouring defect", "Capture at the (+3/+2) level of v_Al in wurtzite AlN, alone and with a neighbouring defect"], "method": "Every value is calculated by DFT, and not measured, in our plane-wave PAW DFT code. Each is under its method's name: the screened hybrid HSE06; DD-r²SCAN, which is r²SCAN with a share of 1/ε∞ = 0.236 of unscreened exact exchange; the middle-range hybrid HISS; or plain r²SCAN, whose gap is too narrow. The cell has 160 sites, on r²SCAN's lattice, with one mean-value k-point and smooth cutoffs centred on 480 eV (HSE06 and HISS) and 510 eV (DD-r²SCAN and r²SCAN). Each charge's start came from a search of many sites, shapes and spins in r²SCAN and HSE06, on an earlier build. HSE06 relaxed those starts. To find two states that a downhill path joins, one charge's structure is then given the other charge and relaxed. Each method relaxed both states at those spins, and followed each along the line through the minima, with closed shells kept unpolarised. Lower electronic states were searched for at both minima's structures, and not at the other points. The points take a looser SCF tolerance than the default, which moved a test's energy by under 0.2 meV. Where the carrier leaves its orbital on the defect, the difference of the two curves is extended as a straight line. Levels have Kumagai and Oba's correction (Phys. Rev. B 89, 195205), and count from that method's own band edges. The ions beyond the cell are added, as a second vibration that a point charge displaces, to the relaxation energies, Huang–Rhys factors, light, barriers and cross-sections. Cross-sections follow Alkauskas, Yan and Van de Walle (Phys. Rev. B 90, 075202), on each method's anharmonic curves. All take HSE06's electron–phonon coupling with the bands within 26 meV of the edge, uncorrected for the cell's charge, and a point charge's Sommerfeld factor at HSE06's harmonic mean mass. That analysis is by our own code. There is no spin–orbit coupling, dispersion term, vibrational entropy or narrowing of the gap by vibrations.", "lab_check": {"result": "This kind missed most of the marks that were set before it was compared with measurements. Only its levels passed. The figures are HSE06's, mostly for Si, Ge and GaN, and no gate oxide or silicon nitride was checked.", "levels": "Passed in HSE06 and DD-r²SCAN, and missed in the other two. 55 of 57 were found, and missed by 0.13 eV on average (10% of the gap), and by up to 0.67. DD-r²SCAN's missed by 0.13, HISS's by 0.18 and r²SCAN's by 0.28. Differences within a host missed by 0.14 eV, which is 90% of their mean size, though those over 0.2 eV had the right sign in 93% of pairs. The only three in oxides (Ga₂O₃ and ZnO) were all about 0.4 eV too shallow (34 to 71% of their depth). HSE06's gaps of GaN and AlN are 8% too narrow, and the other hybrids' 5 to 16% too wide. Oxides' gaps may be further off.", "relaxation_energies": "Missed. 20 were too large by 0.17 eV on average (53% of the measured mean), as an offset and not a factor, and the other hybrids' were larger still. In GaN about 0.07 eV of that comes from how the measured ones are defined. Changes within a host were good to 28%, and those over 0.1 eV had the right sign in 96% of pairs. Ten phonon energies were 37% too low, largely as they leave out the ions beyond the cell.", "light": "Missed. All 16 energies were too low, by 0.45 eV on average (17%; DD-r²SCAN's missed by 12% and HISS's by 11%) and by up to 1.3 in ZnO, though changes over 0.2 eV within a host all had the right sign. Ten widths in GaN were within 11% on average, but their order was unreliable.", "cross_sections": "Missed badly. 30 of 44 got a value. The 16 that release under three times their relaxation energy were off by a median factor of 10, and by up to 10⁵. The other 14 were off by a median factor of about 6,000, and by up to 10¹⁰ or more, nearly all too low, as were all 7 at attractive centres.", "barriers": "Missed. The cross-sections' own had a value for only 11, which missed by 0.02 eV on average, or as much as their size. Of the 16 classical barriers on the curves, 8 were under 0.1 eV, and the rest were 0.12 to 2.3 eV. So a high barrier or a small cross-section here doesn't show that the real capture is slow."}, "known_error": "A random sample, of 69 levels of 25 defects, was repeated in HSE06 in a cell about twice as large, at one k-point. In gaps over 2 eV the levels moved by 0.3% of the gap on average, the relaxation energies by 1.5% of their mean and the barriers by 5% of theirs. In narrower gaps those were 1.3%, 7% and 27%, the last mostly in a few cases. Cross-sections typically moved under twofold, but at worst by over 10⁵ (in Ge). By the later, fuller set of those repeats, about one in nine distances between the minima, and one in seven Huang–Rhys factors, moved by 10% or more. Searching 26 crossings in all coordinates changed their barriers by about 20% of their mean, and lowered 5 by over 0.1 eV. In a small cell, VASP's HSE06 repeated 172 sums of the two relaxation energies to 0.3% of their mean in the wider gaps, and to 0.5% in the narrower. In one more it ended in another electronic state, and was 55% higher. A barrier that rests on an extended curve is rough. Searching 61 defects again, with three times the random moves, found a lower state at 7 of their 183 stable charges (4%).", "definitions": "Q is the mass-weighted distance along the straight line from the higher charge's minimum (x = 0) to the lower's (x = 1). A charge's relaxation energy is its energy at the other's structure above its own minimum. Its phonon energy is from the cell's curvature along Q about that minimum, and its Huang–Rhys factor counts the phonons in its relaxation. A barrier on the curves is the least classical energy at which the two states meet, with the carrier at its band's edge. Tunnelling or a crossing off the line can make a real activation energy far lower, and a repulsive centre's field adds to it. Marcus's is (released − λ)²/4λ, for the mean relaxation energy λ, where the two are within twofold. A capture is inverted if it releases more than the final charge's relaxation energy. Light's energies are vertical ones, between the level and that band's edge. They're given where they lie in the gap and both charges keep the carrier on the defect, and don't show that it glows. A width is at half height, for a Gaussian. It takes one vibration along the line for all those in the cell, and so is narrower than they would give wherever soft and stiff ones both take part. A cross-section is for direct capture by many phonons alone, into one final structure, and is the coefficient over √(3kT/m), with the density-of-states mass. It leaves out capture through excited or hydrogen-like states, other vibrations, Auger capture and light, so a real one can be far larger. The carrier is taken to be in its band, though many oxides trap holes by themselves. A host's atom between the sites, with an empty site beside it, has sometimes just swung aside by about 1 Å, with its bonds whole. A small v is a vacancy.", "notes_with_values_in_HSE06_unless_they_name_another_method": ["Some of these results are doubtful; see the notes after them."], "band_gap_eV": {"HSE06": 5.59, "DD-r²SCAN": 6.65, "HISS": 6.62, "r²SCAN": 4.91}, "level_above_valence_band_eV": {"HSE06": 0.32, "DD-r²SCAN": 0.94, "HISS": 0.93, "r²SCAN": -0.32}, "distance_between_the_minima_u½Å": {"HSE06": 1.12, "DD-r²SCAN": 1.17, "HISS": 1.18, "r²SCAN": 0.95}, "longest_move_of_an_atom_Å": {"HSE06": 0.15, "DD-r²SCAN": 0.14, "HISS": 0.13, "r²SCAN": 0.1}, "part_of_each_relaxation_energy_from_ions_beyond_the_cell_eV": 0.2, "states": [{"charge": 3, "net_spin_μB": 2, "structure_in_HSE06": "One N lies 0.97 Å from a 4-fold site of Al, with 1 N at 1.42 Å and 1 B at 1.47 Å. One B lies 0.52 Å from a 4-fold site of Al, with 3 N at 1.47 to 1.48 Å. A 4-fold site of N is empty, 1.59 Å from the N and 2.19 Å from the B. A 4-fold site of Al is empty, 3.28 Å from the N and 3.11 Å from the B. The two empty sites are 1.89 Å apart. Those two atoms are 1.47 Å apart."}, {"charge": 2, "net_spin_μB": 3, "structure_in_HSE06": "One N lies 0.96 Å from a 4-fold site of Al, with 1 N at 1.42 Å and 1 B at 1.48 Å. One B lies 0.52 Å from a 4-fold site of Al, with 3 N at 1.47 to 1.48 Å. A 4-fold site of N is empty, 1.60 Å from the N and 2.20 Å from the B. A 4-fold site of Al is empty, 3.28 Å from the N and 3.11 Å from the B. The two empty sites are 1.89 Å apart. Those two atoms are 1.48 Å apart."}], "electron_capture": {"reaction": "B_Al–v_Al(+3) + e⁻ → B_Al–v_Al(+2)", "centre": "attractive", "energy_released_eV": {"HSE06": 5.27, "DD-r²SCAN": 5.71, "HISS": 5.69, "r²SCAN": 5.23}}, "hole_capture": {"reaction": "B_Al–v_Al(+2) + h⁺ → B_Al–v_Al(+3)", "centre": "repulsive", "energy_released_eV": {"HSE06": 0.32, "DD-r²SCAN": 0.94, "HISS": 0.93, "r²SCAN": -0.32}}, "agreement_between_methods": {"the_level_lies": {"in the gap's lower half": "HSE06, DD-r²SCAN and HISS", "outside the gap": "r²SCAN"}}, "atoms_in_HSE06": {"bonds_and_near_distances_that_change_most_Å_from_+3_to_+2": ["N6–N5 3.436 → 3.284", "N7–N6 3.465 → 3.333", "Al4–N6 1.891 → 1.837", "Al2–N6 1.876 → 1.822", "Al3–N6 1.894 → 1.840", "N7–N5 3.496 → 3.462", "Al2–N4 1.946 → 1.980", "Al3–N9 1.893 → 1.927", "Al4–N8 1.882 → 1.913"], "columns": "atom | place at x = 0, in Å from the defect's middle | move to x = 1, in Å | moments at x = 0 and 1, in μB | Bader charges likewise", "nearest_atoms": ["N1 | -1.20 -0.54 -0.23 | 0.00 0.00 0.00 | 0.59 0.59 | -1.05 -1.05", "B1 | -1.13 0.75 0.49 | 0.00 0.00 0.01 | 0.03 0.03 | 2.27 2.27", "N2 | -2.58 -0.69 -0.49 | 0.00 0.00 0.00 | 0.16 0.16 | -1.48 -1.49", "N3 | -1.14 2.00 -0.28 | 0.00 0.00 0.00 | 0.02 0.01 | -2.41 -2.41", "N4 | -1.14 0.50 1.95 | -0.01 0.00 0.00 | 0.04 0.04 | -2.39 -2.39", "Al1 | 0.23 -2.46 0.17 | 0.01 0.01 0.01 | 0.01 0.01 | 2.45 2.45", "N5 | 1.95 2.36 -0.50 | 0.00 -0.03 0.02 | 0.74 0.66 | -1.74 -1.82", "N6 | 1.95 0.36 2.30 | 0.00 0.00 -0.15 | 0.71 0.23 | -1.76 -2.24", "N7 | 3.71 -0.66 -0.51 | -0.01 0.01 0.01 | -0.72 0.67 | -1.73 -1.81", "Al2 | 0.34 -0.54 2.65 | 0.07 0.04 -0.04 | 0.04 0.01 | 2.48 2.48", "Al3 | 3.56 -0.57 2.67 | -0.07 0.04 -0.04 | 0.03 0.01 | 2.49 2.48", "Al4 | 1.96 2.21 2.69 | 0.00 -0.08 -0.04 | 0.03 0.01 | 2.49 2.49", "N8 | 1.94 2.14 4.57 | 0.00 0.01 -0.01 | 0.04 0.01 | -2.45 -2.48", "N9 | 3.50 -0.55 4.57 | 0.01 0.00 -0.01 | 0.04 0.01 | -2.45 -2.47"]}, "host_crystal": {"primitive_cell_Å": ["3.1071 0.0000 0.0000", "-1.5536 2.6908 0.0000", "0.0000 0.0000 4.9789"], "supercell_matrix": [[-4, 0, 0], [1, -2, 2], [2, 5, 0]], "nearest_image_Å": 12.4, "means_over_directions_in_r²SCAN": {"optical_permittivity": 4.24, "static_permittivity": 8.23, "mean_longitudinal_optical_phonon_meV": 113}, "masses_of_one_band_and_valley_in_HSE06": {"electron": {"density_of_states": 0.3, "harmonic_mean": 0.3}, "hole": {"density_of_states": 1.6, "harmonic_mean": 0.64}}}, "notes_on_the_results": {"notes_with_values_in_HSE06_unless_they_name_another_method": ["The search for starts, in HSE06 or r²SCAN, met a state well under its own lowest B_Al–v_Al(+3), at this charge or another, in which the host had rearranged further or another defect had formed. That state wasn't taken as a start.", "In the search for starts B_Al–v_Al(+3) had another spin within 0.1 eV, so its spin is undecided.", "B_Al–v_Al(+3) has opposed moments, and may be a broken-symmetry stand-in for its true spin state.", "B_Al–v_Al(+2) is never the lowest charge (a negative U), by at least 0.08 eV: +3 and +1 are equal at 0.24 eV from the valence band's edge.", "The search for starts, in HSE06 or r²SCAN, met a state well under its own lowest B_Al–v_Al(+2), at this charge or another, in which the host had rearranged further or another defect had formed. That state wasn't taken as a start.", "In the search for starts B_Al–v_Al(+2) had another spin within 0.1 eV, so its spin is undecided.", "In HSE06, DD-r²SCAN, HISS and r²SCAN the carrier couldn't be followed, since in HSE06 another atom's moment also reverses between the two states, so there are no curves.", "In r²SCAN the level lies outside the gap, so one of the two charges would give up its carrier to a band."]}, "run_times": ["HSE06 relaxation and search for lower electronic states in our DFT code, 3 runs (159 atoms): 19 to 23 s each on one H100.", "HSE06 in our DFT code: both charges' relaxations, the points of both curves, and the searches for lower electronic states (159 atoms): 149 s on one H100.", "HSE06 relaxation of the perfect supercell, and band edges in the primitive cell, in our DFT code (160 atoms): 16 s on one H200.", "HSE06 electron–phonon couplings with the band edges in our DFT code (159 atoms): 58 s on one H100.", "DD-r²SCAN in our DFT code: both charges' relaxations, the points of both curves, and the searches for lower electronic states (159 atoms): 184 s on one H100.", "DD-r²SCAN relaxation of the perfect supercell, and band edges in the primitive cell, in our DFT code (160 atoms): 17 s on one H200.", "HISS in our DFT code: both charges' relaxations, the points of both curves, and the searches for lower electronic states (159 atoms): 206 s on one H100.", "HISS relaxation of the perfect supercell, and band edges in the primitive cell, in our DFT code (160 atoms): 34 s on one H200.", "r²SCAN in our DFT code: both charges' relaxations, the points of both curves, and the searches for lower electronic states (159 atoms): 646 s on 32 vCPUs (AMD EPYC 9755).", "r²SCAN relaxation of the perfect supercell, and band edges in the primitive cell, in our DFT code (160 atoms): 12 s on one H200."]}